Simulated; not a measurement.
{"formula": "Fe4Al3Si", "space_group": "P4/mmm", "property": "magnetocrystalline anisotropy and orbital moments", "method": {"name": "r²SCAN with spin–orbit coupling, in the projected form, by second variation, summed by tetrahedra", "program": "dft", "known_error": "On 20 ferromagnetic metals in our tests, given their measured structures and orders, it had the measured easy direction for 16 and the anisotropy constant within a factor of two for 10, but another order can reverse its sign. r²SCAN has no unique form for spins that can tilt. On 60 random magnets with small cells, in the DFT code but with smearing, older PAW data and coarser k-meshes, the spin–orbit part in its multicollinear form, which we trust less, differed from the projected form's by a median of 21%, and had the other sign for 6. In the projected form, second variation came within 10% of self-consistent runs for 56 of the 58 of those that had both."}, "notes": ["The anisotropy is for 0 K, and includes the dipolar energy. We haven't tested the orbital moments against measurements.", "The remaining notes are on the crystal's structure and ground state.", "r²SCAN puts the magnetic metals Cr, Fe and Co too low in energy beside many of their compounds, so one that has been made can seem unstable, most of all where that element is among its competing phases.", "r²SCAN can give a metal moments that are too large, or that the real one lacks, and can choose the wrong order."], "structure": {"cell": {"a": 2.743, "c": 12.611}, "sites": [["Fe", "2g", 0, 0, 0.1407], ["Fe", "2g", 0, 0, 0.3947], ["Al", "1c", 0.5, 0.5, 0], ["Al", "2h", 0.5, 0.5, 0.2784], ["Si", "1d", 0.5, 0.5, 0.5]], "relaxed_in": "r²SCAN", "starting_structure": "a calculated one from the Alexandria database"}, "values": {"anisotropy_constant_MJ_per_m3": 0.23, "anisotropy_energy_meV_per_magnetic_atom": 0.067, "easy_axis": "c", "direction_is_clear_of_the_k_point_error": true, "orbital_moments_μB": {"spins along c": {"Fe1": 0.06, "Fe2": 0.002}, "spins along a": {"Fe1": 0.055, "Fe2": 0.0}}}, "ground_state": {"method": "r²SCAN", "program": "dft", "energy_above_hull_meV_per_atom": 30, "magnetic_order": "antiferromagnetic"}, "notes_on_the_results": {"notes": ["In the calculated order, spins are parallel out to 2.74 Å, and opposed in all of the Fe1–Fe1 pairs at 3.55 Å and in none at 3.88 Å. An element's sites are numbered as they come in the structure. The real crystal's pattern can be another.", "Spin–orbit coupling is added to the collinear state by second variation. In r²SCAN the spin moments within atomic spheres are Fe1 ±2.57, Fe2 ±0.09, Al2 ±0.04 μB.", "The easy axis is c. Spins at right angles to it, along a, cost 0.067 meV per magnetic atom more, so K = 0.227 MJ/m³, to within about 0.010 from the k-points and how they are summed.", "In meV per magnetic atom, the energy along a less that along c is made of +0.177 from spin–orbit coupling in second variation with smearing, −0.006 from removing the smearing and −0.104 from the dipolar fields between the atoms (without a sample's shape). Half the change in each element's spin–orbit energy is Fe +0.177, Al −0.001, Si +0.000. That splits what two elements cause together equally between them, and would add up to the first part if second order were exact.", "Orbital moments are means over a site's atoms, projected on orthogonalised (Löwdin) atomic orbitals, in second variation, and positive where parallel to the atom's spin.", "The dipolar part is summed over the spin density of the run without spin–orbit coupling. It leaves out each atom's field on itself, taking an atom to be all the points that lie nearest to it. With touching spheres as the atoms, it would be −0.103 meV per magnetic atom, in place of −0.104.", "In its projected form, r²SCAN sees the spin density only along the direction that is being tested, so a tilt of the spins away from that direction has no exchange field.", "The finest k-mesh has 1,568 points. The directions' energies are summed on it by tetrahedra, which have no smearing but converge more slowly with the k-mesh. The density, the spin and orbital moments and the elements' shares have a Gaussian smearing of 0.1 eV. The PAW data and the cutoff, of 561 eV, are the defaults of the DFT code."]}, "run_times": {"this_property": ["r²SCAN single point (16 atoms, 196 k-points, spin-polarised): 16 s on 4 vCPUs (Intel Xeon).", "NumPy and SciPy, dipolar sum over the spin density: 6 s on 4 vCPUs (Intel Xeon).", "r²SCAN single point with force-theorem magnetic anisotropy, continued from the converged state, 2 runs (16 atoms, 196 k-points, spin-polarised): 2.5 min and 5.3 min (1,568-point k-mesh for the non-self-consistent bands) on 4 vCPUs (Intel Xeon).", "Together these used 33 vCPU-minutes."]}}